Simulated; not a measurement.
{"formula": "Ni2ZrGa", "space_group": "Fm-3m", "property": "orbital make-up of the electronic states", "method": {"name": "r²SCAN, with Löwdin's projections of the states", "program": "our DFT code", "known_error": "In our tests on 61 crystals, our DFT code and VASP agreed within 0.05 eV on a centre and 1 point on a share nine times in ten, but another choice of orbitals often changes a share by 10 to 60% of itself, and typically moves a centre by 0.1 eV, or by 0.3 for an early metal's d and 0.7 for a metal's p."}, "notes": ["Our DFT code projects the states on free atoms' orbitals, made orthogonal by Löwdin's method, and our own script averages over energy, so counts and shares are approximate.", "A shell's centre is the mean energy of the middle 80% of its filled states, over all its element's atoms, and its marks are the means around their 10% and 90% points. Its count includes its share of the bonds, so a formally empty shell has one too.", "Energies are from the Fermi level, and states are counted down to −12 eV, or −17 for Zr 4d, Ga 4s and Ga 4p. A shell may have gaps between its marks, so its centre is a mean and needn't be a level. Weight in a distant band can pull a mark far out, and the centre too.", "Densities of states are of both spins, and are converged to about 5%, except beside narrow peaks and in dips. Those at the Fermi level are averaged over about 0.1 eV, so beside a steep edge they take in its tail.", "The rest of the states lies in shells that aren't named, such as most elements' outer s, or in no orbital, as between the atoms. Most metals' empty p shells aren't projected on, so their neighbours' counts and shares take in part of that weight.", "The remaining notes are on the crystal's structure and ground state.", "A real form can lie above another if it is made at high pressure or temperature. DFT can also misrank two forms, as r²SCAN puts rutile above anatase, and hcp Co above bcc."], "caution": "The crystal's structure or ground state is in some doubt; see the notes after the results.", "values": {"filled_shells": {"Ni 3d": {"electrons_per_atom": 8.8, "centre_eV": -2.13, "lower_mark_eV": -3.3, "upper_mark_eV": -0.9}, "Zr 4d": {"electrons_per_atom": 3.2, "centre_eV": -2.95, "lower_mark_eV": -5.8, "upper_mark_eV": -0.7}, "Ga 4s": {"electrons_per_atom": 1.2, "centre_eV": -7.5, "lower_mark_eV": -8.8, "upper_mark_eV": -3.5}, "Ga 4p": {"electrons_per_atom": 2.7, "centre_eV": -3.4, "lower_mark_eV": -5.5, "upper_mark_eV": -0.8}}, "states_at_the_fermi_level_per_eV_per_atom": 0.8, "mean_states_per_eV_per_atom_in_ranges_from_the_fermi_level": {"−1.5 to 0 eV": 0.69, "−0.3 to 0 eV": 0.7, "0 to 0.3 eV": 0.73, "0 to 1.5 eV": 0.39}, "shares_at_the_fermi_level_percent": {"Ni 3d": 54, "Zr 4d": 27, "Ga 4p": 13, "Ga 4s": 1, "the rest": 6}, "states_at_the_fermi_level_per_eV_per_atom_of_its_element": {"Ni 3d": 0.86, "Zr 4d": 0.85, "Ga 4s": 0.026, "Ga 4p": 0.41}}, "structure": {"cell": {"a": 6.063}, "sites": [["Ni", "8c", 0.25, 0.25, 0.25], ["Zr", "4a", 0, 0, 0], ["Ga", "4b", 0.5, 0.5, 0.5]], "relaxed_in": "r²SCAN", "starting_structure": "a measured one from the Crystallography Open Database"}, "ground_state": {"method": "r²SCAN", "program": "our DFT code", "energy_above_hull_meV_per_atom": 66, "magnetic_order": "none"}, "notes_on_the_results": {"notes": ["Within 1.5 eV of the Fermi level the density of states, per eV and atom and averaged over about 0.1 eV, is highest (1.88) at the lower end of that range. Within 1.5 eV of the Fermi level it is lowest (0.15) at −1.00 eV.", "The remaining notes are on the crystal's structure and ground state.", "The crystal lies 66 meV per atom above another structure of this formula, one from OQMD in space group P6_3/mmc."]}, "run_times": {"this_property": ["Our DFT code, r²SCAN single point with density of states (4 atoms, 10×10×10 k-mesh, 19×19×19 k-mesh for the density of states): 9 s on 4 vCPUs (AMD EPYC)."]}}